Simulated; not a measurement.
{"formula": "Hg3TeS2", "space_group": "Cc", "property": "quasiparticle band gap", "method": {"name": "G₀W₀ from HSE06, without phonons or spin–orbit coupling", "program": "dft"}, "notes": ["Spin–orbit coupling on Hg and Te can narrow the gap by tenths of an eV or more where their p or d states form a band edge, above all a degenerate one.", "The DFT code gives the quasiparticle levels, and our own scripts extrapolate them in plane waves and k-points and interpolate them onto a denser mesh of k-points."], "caution": "Some of these results are doubtful; see the notes after them.", "values": {"band_gap_eV": 0.16, "gap_type": "direct", "valence_top_at": "Γ", "conduction_bottom_at": "Γ", "least_direct_gap_eV": 0.16, "numerical_error_eV": 0.07, "quasiparticle_weight_at_valence_top": 0.74, "quasiparticle_weight_at_conduction_bottom": 0.76, "gap_between_the_same_states_in_HSE06_eV": 0.14, "gap_between_the_same_states_with_bare_exchange_eV": 5.0, "band_gap_with_spin_orbit_eV": null}, "structure": {"cell": {"a": 7.459, "b": 12.968, "c": 7.46, "beta": 109.43}, "sites": [["Hg", "4a", 0, 0.0798, 0], ["Hg", "4a", 0.0254, 0.2373, 0.5075], ["Hg", "4a", 0.0299, 0.3971, 0.0336], ["Te", "4a", 0.3967, 0.0842, 0.1377], ["S", "4a", 0.3907, 0.2595, 0.6401], ["S", "4a", 0.392, 0.4174, 0.1359]], "relaxed_in": "r²SCAN+rVV10", "starting_structure": "a calculated one from the Alexandria database"}, "ground_state": {"method": "r²SCAN+rVV10", "program": "dft", "energy_above_hull_meV_per_atom": 43, "band_gap_eV": 0.0, "band_gap_with_spin_orbit_eV": 0.0, "magnetic_order": "none"}, "notes_on_the_results": {"notes": ["On 20 k-points, with the screening and the empty bands cut off at 100 eV, G₀W₀'s gap is an unconverged 0.02 eV. Extrapolating the mesh, from 8 and 20 points, changes that by +0.05 eV. Extrapolating the basis, by runs with harder PAW files and cutoffs of up to 260 eV on a coarser mesh, and by a remainder that is fitted to higher cutoffs in small cells, changes it by +0.09 eV. The numerical error is about ±0.07 eV, mostly from the basis.", "A gap as narrow as HSE06's screens too strongly, and one step of GW from it is unreliable.", "The gap with spin–orbit coupling isn't given. The coupling's effect is taken from r²SCAN's band edges, and without a hybrid the crystal has hardly any gap.", "The remaining notes are on the crystal's structure and ground state.", "The ground state's bands, in r²SCAN+rVV10, touch or overlap only slightly, and that functional can close a real gap."], "on_the_method": {"known_error": "We have no test from so narrow a gap in HSE06, and in our tests on six crystals whose gaps in r²SCAN are too narrow to start from, G₀W₀ from HSE06 without spin–orbit coupling was 0.1 to 0.5 eV wider than the measured gap."}}, "run_times": {"this_property": ["G₀W₀@HSE06 quasiparticle energies with their ground state, 4 runs (12 atoms): from 43 s (8 k-points, 861 bands, 100 eV screening cutoff) to 81 s (20 k-points, 861 bands, 100 eV screening cutoff) on 16 vCPUs (AMD EPYC), summing to 4.0 min.", "G₀W₀@HSE06 quasiparticle energies with their ground state (12 atoms, 4 k-points, 861 bands, 100 eV screening cutoff): 55 s on 4 vCPUs (AMD EPYC).", "G₀W₀@HSE06 quasiparticle energies with their ground state (12 atoms, 4 k-points, 3,327 bands, 260 eV screening cutoff): 2.4 min on 60 vCPUs (Intel Xeon).", "r²SCAN+rVV10 single point with band energies (12 atoms, 135 k-points, bands at 8 k-points): 10 s on 16 vCPUs (AMD EPYC).", "r²SCAN single point, 2 runs (12 atoms): 14 s (3×3×3 k-mesh) and 5.9 min (288 k-points) on 4 vCPUs.", "r²SCAN single point with band energies (12 atoms, 135 k-points, bands at 211 k-points): 4 s on one H100 GPU.", "r²SCAN single point with band energies, 2 runs (12 atoms, 135 k-points): 24 s (bands at 16 k-points) and 31 s (bands at 15 k-points) on 4 vCPUs (AMD EPYC 9R45).", "Together these used 4.0 vCPU-hours and 4 s of an H100."]}}